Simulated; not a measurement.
{"material": "amorphous SiO₂/largely crystalline HfO₂ with an oxide layer of La, at 3.6×10¹⁴ cations/cm²", "family": "thinner and thicker dipole layers between amorphous silica and largely crystalline hafnia", "design": {"dopant": "La", "codopant": null, "share": 50, "cations": 4}, "added_cations_1e14_per_cm2": {"La": 3.63}, "method": "Learned potentials made this structure. NEP89 quenched the two films, and PET-MAD relaxed them, and then, with every mass set to 25 u, melted the middle of the stack at 5000 K, held it at 3200 K for 4.5 ps, cooled it to 1400 K in 9 ps and then to 100 K, and relaxed it. r²SCAN at 500 eV (PAW, Γ point, dipole correction) then relaxed it for up to 12 steps, towards 0.12 eV/Å. Atoms tagged 0 stayed where the potentials put them, and those tagged 2 moved as one body. The undoped stacks' and crystalline oxides' values were calculated beforehand in the DFT code, with the same PAW files. A threshold shift is the vacuum step of a blank, which is the same stack with a layer of HfO₂, less this stack's. The blank's layer has as many cations as this one. What HSE06 adds to the blank is taken from a blank with eight. No cell was tested for whether bonds still join the silica to the hafnia.", "check_against_measurements": "At this dose the method failed its check. With La, Al and Y, mean shifts from the blank were 0.165 V off, where predicting no shift gives 0.166, though the three came out in the measured order. From the stack with no layer, which wasn't the check's zero, they were 0.05 V off. The measured values were interpolated or scaled from other doses, and the other elements and quantities are unchecked at this one. Measured with La alone, in other stacks: −55 mV for each 10¹⁴/cm² (Suarez-Segovia et al., IEEE Electron Device Letters), and −0.35 V from a cap of unknown dose (Sato et al., VLSI Symposium 2008).", "limits": "There is no silicon channel, gate metal or fixed charge, and the layer was put at the interface by hand. The potentials have no explicit long-range electrostatics. PET-MAD's energies favour large dipoles more than r²SCAN's do, so it probably exaggerates differences between layers. The slab's free faces can set its gap. The melt's height is fixed by an assumed volume for each oxide, which the added thickness mostly repeats.", "note": "This is one small glass. Its step scatters from glass to glass by 0.6 to 1.2 V, depending on the layer, so only the mean of many is a prediction. A state's shares are as the DFT code divides it among the atoms, and another division would give other shares.", "zero_of_the_shifts": "The blank only adds HfO₂ to HfO₂, which should shift nothing, yet its vacuum step lies 0.21 ± 0.05 V from that of the stack with no layer, for an unknown cause. So the zero of these shifts is unsure by about that much, and those from the blank were mostly more negative than the measured ones.", "threshold_shift_of_all_cells_V": {"mean": -0.358, "standard_error": 0.069, "cells": 128, "mean_from_the_stack_with_no_layer": -0.145}, "r2SCAN": {"vacuum_step_hafnia_less_silica_eV": -1.11, "slab_gap_eV": 3.98, "highest_filled_state_shares": {"Si": 0.01, "O": 0.94, "Hf": 0.03, "La": 0.02}, "lowest_empty_state_shares": {"Si": 0.0, "O": 0.39, "Hf": 0.6, "La": 0.01}, "threshold_shift_V": -0.042, "largest_force_left_eV_per_angstrom": 0.128, "dopants": {"La": {"effective_coordination_number": 5.21, "oxygen_bond_angstrom": 2.43, "share_of_its_oxygens_on_Si": 0.55, "share_of_its_oxygens_on_Hf": 0.7}}, "Si_O_Si_bridges": 42, "oxygens_on_one_Si": 13, "O_O_bonds": 0}, "structure_from_the_learned_potentials": {"cell_angstrom": [10.5, 10.5, 28.0], "elements": "Si O O O O Si O Si O O O O O O O O Si O O O O Si Si O Si Si Si Si O O O O O O O O O Si O O O Si Si O O O Si O Si Si Si Si O O Si O O O O O O O Si Si O O Si Si O Si O O Hf O O O Hf O O Hf O Hf Hf Hf O O O Hf Hf Hf O O O O O O O O O O O Hf O Hf Hf O O O Hf Hf O Hf O Hf O O O O O Hf Hf O O O O O Hf O O O O Hf Hf O Hf O O O O O O O Hf Hf La O La O O O O La La O", "tags": "1111100110011010000000000111011101111111110010011001101101101011000000012121111111212112121212121221222211211111112122222122211122122111222212221111111111", "positions_angstrom": [[2.623, 9.972, 11.065], [5.159, 7.07, 13.78], [7.66, 7.725, 12.054], [2.651, 8.269, 11.052], [4.096, 10.365, 10.448], [8.188, 0.898, 6.803], [1.486, 5.811, 5.154], [1.8, 2.301, 12.262], [1.04, 6.383, 11.97], [5.612, 6.841, 7.15], [10.018, 4.666, 8.413], [8.373, 3.458, 10.139], [1.983, 7.756, 13.908], [2.063, 1.444, 7.774], [8.831, 9.265, 10.363], [3.98, 1.221, 5.825], [5.26, 0.381, 6.396], [0.76, 6.857, 7.469], [5.217, 0.581, 7.997], [10.128, 4.132, 5.907], [8.543, 2.496, 7.13], [6.962, 6.324, 7.949], [1.515, 7.2, 6.063], [6.756, 0.891, 5.991], [4.861, 9.972, 9.105], [2.258, 6.637, 10.97], [9.601, 2.386, 10.548], [8.083, 1.177, 12.884], [9.312, 0.175, 5.829], [3.042, 3.226, 11.67], [3.68, 6.122, 15.45], [3.677, 5.863, 11.373], [3.102, 7.544, 6.277], [8.116, 10.046, 13.005], [1.757, 2.486, 13.856], [2.228, 0.689, 12.093], [6.285, 9.399, 9.714], [9.731, 5.877, 15.315], [1.573, 10.278, 9.876], [10.298, 1.669, 9.236], [6.814, 5.552, 9.447], [4.952, 5.655, 14.547], [1.259, 4.335, 5.867], [4.125, 8.691, 8.412], [1.759, 5.925, 9.605], [7.865, 5.227, 7.084], [2.407, 1.551, 6.144], [10.315, 8.681, 12.407], [0.63, 7.46, 13.136], [0.943, 5.465, 8.29], [9.067, 4.085, 7.162], [7.821, 9.164, 9.122], [8.64, 4.26, 17.253], [0.387, 9.993, 7.693], [8.749, 8.882, 11.98], [9.043, 4.507, 14.745], [1.448, 0.438, 5.448], [8.781, 1.324, 11.421], [5.468, 3.912, 10.824], [7.754, 7.709, 8.382], [7.418, 4.65, 12.233], [8.077, 10.421, 8.148], [7.077, 4.4, 10.672], [4.227, 4.322, 11.798], [0.643, 8.482, 5.51], [5.111, 9.277, 6.072], [0.287, 9.986, 6.07], [4.492, 8.036, 6.955], [2.027, 2.975, 5.41], [0.948, 0.635, 8.694], [1.867, 4.512, 7.37], [4.696, 4.447, 13.391], [8.34, 9.652, 21.308], [6.05, 4.641, 17.898], [4.459, 9.645, 22.794], [3.372, 0.933, 17.043], [9.868, 0.912, 18.539], [4.204, 9.466, 13.064], [8.306, 1.089, 17.215], [2.175, 6.204, 17.115], [8.802, 6.851, 16.27], [4.591, 8.126, 18.649], [0.505, 0.89, 22.404], [1.942, 9.87, 17.135], [7.225, 0.903, 21.024], [8.546, 6.218, 19.109], [3.379, 8.086, 17.014], [5.756, 0.898, 22.418], [7.405, 5.982, 17.436], [3.097, 6.136, 21.313], [5.705, 9.888, 18.412], [1.65, 9.638, 22.832], [6.195, 7.514, 17.593], [4.459, 6.14, 22.795], [3.579, 6.221, 19.014], [1.651, 6.135, 22.832], [0.376, 0.574, 16.73], [6.904, 6.152, 22.846], [1.654, 2.637, 22.831], [0.717, 6.019, 18.695], [4.509, 4.396, 20.83], [0.507, 7.889, 22.409], [4.505, 0.893, 20.832], [0.506, 4.388, 22.408], [7.318, 3.644, 14.061], [8.676, 9.398, 18.827], [4.462, 2.648, 22.787], [6.364, 5.217, 15.21], [7.213, 2.771, 17.504], [10.208, 8.029, 18.729], [0.373, 2.734, 18.144], [4.357, 0.887, 18.728], [6.475, 2.56, 15.659], [9.997, 4.372, 18.76], [9.752, 0.902, 20.821], [3.21, 2.576, 19.302], [9.756, 7.897, 20.825], [4.509, 7.888, 20.836], [9.709, 9.652, 22.779], [5.756, 4.398, 22.42], [8.342, 6.152, 21.313], [2.551, 9.955, 15.207], [7.227, 7.9, 21.028], [6.905, 2.649, 22.84], [6.902, 9.649, 22.837], [0.667, 9.798, 18.947], [4.246, 4.184, 18.664], [5.647, 2.378, 18.619], [1.978, 0.888, 21.017], [9.71, 6.146, 22.786], [8.56, 2.661, 19.261], [8.34, 2.652, 21.309], [3.095, 9.639, 21.315], [0.853, 8.028, 17.07], [3.708, 8.342, 14.763], [8.895, 2.056, 14.003], [9.754, 4.4, 20.824], [1.983, 7.887, 21.023], [7.227, 4.405, 21.029], [1.979, 4.388, 21.018], [3.238, 9.624, 19.167], [9.713, 2.648, 22.781], [5.758, 7.895, 22.422], [3.095, 2.64, 21.31], [0.23, 2.683, 15.553], [10.017, 6.793, 14.049], [5.46, 8.066, 11.804], [0.595, 5.316, 16.037], [0.438, 2.777, 11.452], [2.914, 4.364, 17.266], [6.629, 1.887, 13.018], [4.261, 0.981, 14.665], [7.229, 9.539, 16.682], [5.325, 9.653, 15.459]]}, "structure_after_r2SCAN": {"cell_angstrom": [10.5, 10.5, 28.0], "elements": "Si O O O O Si O Si O O O O O O O O Si O O O O Si Si O Si Si Si Si O O O O O O O O O Si O O O Si Si O O O Si O Si Si Si Si O O Si O O O O O O O Si Si O O Si Si O Si O O Hf O O O Hf O O Hf O Hf Hf Hf O O O Hf Hf Hf O O O O O O O O O O O Hf O Hf Hf O O O Hf Hf O Hf O Hf O O O O O Hf Hf O O O O O Hf O O O O Hf Hf O Hf O O O O O O O Hf Hf La O La O O O O La La O", "tags": "1111100110011010000000000111011101111111110010011001101101101011000000012121111111212112121212121221222211211111112122222122211122122111222212221111111111", "positions_angstrom": [[2.634, 9.974, 11.224], [4.787, 7.107, 13.677], [7.408, 7.704, 11.926], [2.496, 8.235, 10.812], [4.099, 10.332, 10.455], [8.188, 0.898, 6.803], [1.486, 5.811, 5.154], [1.584, 2.442, 12.163], [0.742, 6.446, 11.744], [5.612, 6.841, 7.15], [10.018, 4.666, 8.413], [8.191, 3.411, 10.032], [1.532, 7.389, 13.921], [2.063, 1.444, 7.774], [8.797, 9.216, 10.339], [3.98, 1.221, 5.825], [5.26, 0.381, 6.396], [0.76, 6.857, 7.469], [5.217, 0.581, 7.997], [10.128, 4.132, 5.907], [8.543, 2.496, 7.13], [6.962, 6.324, 7.949], [1.515, 7.2, 6.063], [6.756, 0.891, 5.991], [4.861, 9.972, 9.105], [2.091, 6.677, 10.901], [9.463, 2.378, 10.426], [7.796, 1.161, 12.638], [9.312, 0.175, 5.829], [2.793, 3.384, 11.565], [3.327, 5.956, 15.284], [3.529, 5.935, 11.382], [3.102, 7.544, 6.277], [7.734, 10.039, 12.811], [1.479, 2.589, 13.773], [2.167, 0.902, 12.068], [6.273, 9.378, 9.699], [9.22, 5.777, 15.099], [1.598, 10.392, 9.948], [10.246, 1.669, 9.163], [6.715, 5.569, 9.397], [4.626, 5.649, 14.396], [1.259, 4.335, 5.867], [4.125, 8.691, 8.412], [1.78, 5.817, 9.584], [7.865, 5.227, 7.084], [2.407, 1.551, 6.144], [10.022, 8.695, 12.496], [0.229, 7.326, 13.019], [0.943, 5.465, 8.29], [9.067, 4.085, 7.162], [7.799, 9.16, 9.097], [8.002, 4.062, 16.955], [0.387, 9.993, 7.693], [8.507, 8.865, 11.917], [8.556, 4.411, 14.543], [1.448, 0.438, 5.448], [8.704, 1.264, 11.297], [5.257, 3.942, 10.642], [7.754, 7.709, 8.382], [7.184, 4.687, 12.091], [8.077, 10.421, 8.148], [6.9, 4.371, 10.551], [4.054, 4.37, 11.642], [0.643, 8.482, 5.51], [5.111, 9.277, 6.072], [0.287, 9.986, 6.07], [4.492, 8.036, 6.955], [2.027, 2.975, 5.41], [0.948, 0.635, 8.694], [1.867, 4.512, 7.37], [4.583, 4.432, 13.227], [7.603, 9.424, 20.985], [5.446, 4.465, 17.724], [3.722, 9.418, 22.472], [2.596, 0.764, 16.755], [9.141, 0.672, 18.226], [3.441, 9.429, 12.691], [7.58, 0.873, 16.899], [1.618, 6.028, 16.847], [8.35, 6.738, 16.148], [3.955, 7.942, 18.367], [-0.232, 0.663, 22.082], [1.214, 9.658, 16.87], [6.488, 0.676, 20.702], [7.888, 6.005, 18.813], [2.799, 7.948, 16.704], [5.02, 0.67, 22.096], [6.75, 5.78, 17.081], [2.36, 5.908, 20.991], [4.986, 9.696, 18.105], [0.913, 9.41, 22.51], [5.546, 7.32, 17.29], [3.722, 5.912, 22.473], [2.894, 6.018, 18.669], [0.915, 5.908, 22.51], [-0.324, 0.379, 16.438], [6.168, 5.924, 22.524], [0.917, 2.409, 22.509], [0.056, 5.797, 18.406], [3.772, 4.168, 20.508], [-0.23, 7.661, 22.087], [3.768, 0.666, 20.51], [-0.231, 4.161, 22.086], [6.875, 3.558, 13.81], [7.952, 9.171, 18.486], [3.725, 2.42, 22.465], [6.036, 5.266, 15.093], [6.555, 2.591, 17.18], [9.472, 7.728, 18.37], [-0.322, 2.518, 17.897], [3.612, 0.681, 18.421], [5.872, 2.542, 15.304], [9.314, 4.178, 18.485], [9.015, 0.675, 20.498], [2.509, 2.374, 18.988], [9.02, 7.669, 20.503], [3.772, 7.66, 20.513], [8.972, 9.424, 22.456], [5.019, 4.17, 22.098], [7.606, 5.924, 20.991], [1.891, 9.758, 14.917], [6.49, 7.672, 20.706], [6.168, 2.422, 22.518], [6.165, 9.422, 22.515], [-0.082, 9.549, 18.619], [3.588, 3.951, 18.342], [4.875, 2.154, 18.107], [1.242, 0.661, 20.694], [8.974, 5.919, 22.464], [7.824, 2.43, 18.939], [7.604, 2.425, 20.987], [2.358, 9.412, 20.993], [0.291, 7.785, 16.809], [3.184, 8.22, 14.624], [8.469, 1.984, 13.872], [9.017, 4.172, 20.502], [1.246, 7.659, 20.701], [6.49, 4.177, 20.707], [1.242, 4.16, 20.696], [2.512, 9.402, 18.841], [8.976, 2.42, 22.458], [5.021, 7.668, 22.1], [2.358, 2.412, 20.988], [-0.233, 2.611, 15.384], [9.518, 6.642, 13.798], [5.236, 8.035, 11.661], [0.069, 5.162, 15.784], [0.221, 2.883, 11.369], [2.281, 4.14, 16.922], [6.377, 1.926, 12.567], [3.435, 0.943, 14.438], [6.578, 9.343, 16.381], [4.693, 9.615, 15.107]]}, "run_times": ["melt and quench of 2 cells with the learned potential PET-MAD, 64 runs (154 atoms): 1,943 to 4,357 s each on 4 vCPUs (AMD EPYC, Intel Xeon).", "r²SCAN relaxation, 128 runs (154 atoms): 103 to 865 s each on 16 vCPUs (AMD EPYC, Intel Xeon).", "HSE06 single point, 4 runs (154 atoms): 361 to 417 s each on 16 vCPUs (AMD EPYC)."]}